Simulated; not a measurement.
{"formula": "PdBi", "space_group": "P2_1/c", "property": "orbital make-up of the electronic states", "method": {"name": "r²SCAN, with Löwdin's projections of the states", "program": "our DFT code", "known_error": "In our tests on 61 crystals, our DFT code and VASP agreed within 0.05 eV on a centre and 1 point on a share nine times in ten, but another choice of orbitals often changes a share by 10 to 60% of itself, and typically moves a centre by 0.1 eV, or by 0.3 for an early metal's d and 0.7 for a metal's p."}, "notes": ["Our DFT code projects the states on free atoms' orbitals, made orthogonal by Löwdin's method, and our own script averages over energy, so counts and shares are approximate.", "A shell's centre is the mean energy of the middle 80% of its filled states, over all its element's atoms, and its marks are the means around their 10% and 90% points. Its count includes its share of the bonds, so a formally empty shell has one too.", "Energies are from the Fermi level, and states are counted down to −12 eV, or −17 for Bi 6s and Bi 6p. A shell may have gaps between its marks, so its centre is a mean and needn't be a level. Weight in a distant band can pull a mark far out, and the centre too.", "Densities of states are of both spins, and are converged to about 5%, except beside narrow peaks and in dips. Those at the Fermi level are averaged over about 0.1 eV, so beside a steep edge they take in its tail.", "The rest of the states lies in shells that aren't named, such as most elements' outer s, or in no orbital, as between the atoms. Most metals' empty p shells aren't projected on, so their neighbours' counts and shares take in part of that weight.", "These states are calculated without spin–orbit coupling, which would split Bi 6p.", "The remaining notes are on the crystal's structure and ground state.", "A real form can lie above another if it is made at high pressure or temperature. DFT can also misrank two forms, as r²SCAN puts rutile above anatase, and hcp Co above bcc."], "values": {"filled_shells": {"Pd 4d": {"electrons_per_atom": 9.4, "centre_eV": -3.03, "lower_mark_eV": -4.6, "upper_mark_eV": -1.7}, "Bi 6s": {"electrons_per_atom": 1.9, "centre_eV": -10.95, "lower_mark_eV": -12.5, "upper_mark_eV": -4.0}, "Bi 6p": {"electrons_per_atom": 3.1, "centre_eV": -3.47, "lower_mark_eV": -6.0, "upper_mark_eV": -0.7}}, "states_at_the_fermi_level_per_eV_per_atom": 0.44, "mean_states_per_eV_per_atom_in_ranges_from_the_fermi_level": {"−1.5 to 0 eV": 0.5, "−0.3 to 0 eV": 0.43, "0 to 0.3 eV": 0.43, "0 to 1.5 eV": 0.4}, "shares_at_the_fermi_level_percent": {"Bi 6p": 56, "Pd 4d": 29, "Bi 6s": 6, "the rest": 9}, "states_at_the_fermi_level_per_eV_per_atom_of_its_element": {"Pd 4d": 0.26, "Bi 6s": 0.057, "Bi 6p": 0.49}}, "structure": {"cell": {"a": 5.65, "b": 10.792, "c": 5.708, "beta": 100.09}, "sites": [["Pd", "4e", 0.1, 0.0813, 0.34], ["Pd", "4e", 0.3306, 0.5902, 0.5667], ["Bi", "4e", 0.1483, 0.1424, 0.8555], ["Bi", "4e", 0.3816, 0.6393, 0.0877]], "relaxed_in": "r²SCAN", "starting_structure": "a calculated one from the Materials Project"}, "ground_state": {"method": "r²SCAN", "program": "our DFT code", "energy_above_hull_meV_per_atom": 37, "magnetic_order": "none"}, "notes_on_the_results": {"notes": ["Within 1.5 eV of the Fermi level the density of states, per eV and atom and averaged over about 0.1 eV, is highest (0.86) at the lower end of that range. Within 1.5 eV of the Fermi level it is lowest (0.36) at +1.40 eV.", "The remaining notes are on the crystal's structure and ground state.", "The crystal's relaxation began in space group P2_1 with 16 atoms in the primitive cell, and ended within 0.03 Å of the higher symmetry of space group P2_1/c.", "The crystal lies 37 meV per atom above another structure of this formula, a measured one (COD 9004224) in space group P6_3/mmc."]}, "run_times": {"this_property": ["Our DFT code, r²SCAN single point with density of states (16 atoms, 196 k-points, 864-point k-mesh for the density of states): 3.3 min on 16 vCPUs (AMD EPYC)."]}}